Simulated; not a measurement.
{"material": "amorphous Bi₆₀Te₄₀ oxide", "family": "optical oxide films and glasses", "design": {"base": "Bi", "second": "Te", "second_percent": 40, "third": null, "third_percent": 0, "fourth": null, "fourth_percent": 0}, "nominal_atomic_percent": {"Bi": 22.22, "O": 62.96, "Te": 14.81}, "method": "The learned potential PET-MAD-S 1.6 cooled 6 melts of about 99 atoms (starting temperature 3700 to 4200 K) at 82 to 92 K/ps, with its pressure corrected to DFT's, to 45% of their starting temperature, and then to 300 K in a few ps. r²SCAN+rVV10 then relaxed each glass's atoms and volume at 0 K. Springs kept the hot anions from pairing. So fast a quench leaves more disorder than a real glass has, and the composition may really crystallise or unmix. VASP then calculated the cells in r²SCAN+rVV10 at one k-point, without spin. A cell counts as relaxed if no force is over 0.15 eV/Å. A learned potential proposes how the ions follow a strain or a field, and directions in which it slides are pinned. That can leave one cell's modulus a fifth too high. The moduli are Voigt's averages, an upper bound. Neighbours are counted within 1.32 times the cation's usual distance to its three nearest anions, and their means are over the cations. The mean bond length averages each kind of bond's median. The formation energy is from the elements' crystals and molecules, whose runs had their own cutoff and k-meshes, with no correction. The electrons' responses are plain r²SCAN's. ε∞ and the Born charges are from our DFT code, by perturbation theory on a 3×3×3 mesh, and the ions' part of κ from its r²SCAN+rVV10 forces at one k-point. For the charges and the ions' part, our DFT code first relaxed each cell's atoms and volume again, in r²SCAN+rVV10. ε∞, the other values and any relaxed structure shown are of the cells as VASP had relaxed them. The spectrum is VASP's, of independent electrons on a 2×2×2 mesh, with the empty bands raised by HSE06's shift. Tauc's line is fitted where α is 30,000 to 200,000 per cm, and no gap is given where it ends well below the cells' lowest transitions. The index is at 633 nm, from our DFT code's ε∞, with that spectrum's dispersion.", "check_against_measurements": {"summary": "Against measurements on dense films and bulk glasses of oxides and oxynitrides, this method's mean error, and its root-mean-square error in a change, were: density 1% low and 5% (45 cases); Young's modulus 18% low and 21% (29 cases); index 1% high and 3% (34 cases); dielectric constant κ 3% low and 37% (76 cases); Tauc gap 13% low and 23% (31 cases, and 1 with no value). Over amorphous materials of all sorts, they were 1% high and 2% for 50 bond lengths, and 1% high and 13% for 53 coordination numbers. No formation energy or thermal conductivity was compared. Those cases had ε∞, the Born charges and the forces from VASP, so the index and κ with our DFT code's haven't been compared with measurements.", "properties": {"density": {"bar": "met", "least_change_taken_as_resolved": "12%"}, "Young's modulus": {"bar": "missed, with an error in a change of 21% (23% among films), against a bar of 11% and 64% for predicting no change", "least_change_taken_as_resolved": "26%"}, "refractive index": {"bar": "missed, with an error in a change of 4.1% among films, against a bar of 3.5% and 19% for predicting no change", "least_change_taken_as_resolved": "7%"}, "dielectric constant κ": {"bar": "missed, with an error in a change of 37% (45% among films), against a bar of 15% and 90% for predicting no change", "least_change_taken_as_resolved": "57%"}, "Tauc gap": {"bar": "missed, with an error in a change of 23%, against a bar of 9% and 39% for predicting no change", "least_change_taken_as_resolved": "26%"}, "mean bond length": {"bar": "missed, with an error in a change of 2.7% among films, against a bar of 2% and 22% for predicting no change", "least_change_taken_as_resolved": "4%"}, "mean coordination number": {"bar": "missed, with an error in a change of 13% (15% among films), against a bar of 10% and 69% for predicting no change", "least_change_taken_as_resolved": "17%"}}}, "density_g_per_cm3": {"mean": 7.394, "standard_error": 0.079, "cells": 6}, "youngs_modulus_gpa": {"mean": 41.974, "standard_error": 3.131, "cells": 5}, "refractive_index": {"mean": 2.315, "standard_error": 0.027, "cells": 4}, "static_dielectric_constant": {"mean": 29.014, "standard_error": 3.21, "cells": 4}, "tauc_gap_ev": {"mean": 3.421, "standard_error": 0.072, "cells": 4}, "mean_coordination": {"mean": 4.959, "standard_error": 0.082, "cells": 6}, "mean_bond_length_angstrom": {"mean": 2.219, "standard_error": 0.009, "cells": 6}, "formation_energy_ev_per_atom": {"mean": -1.247, "standard_error": 0.003, "cells": 6}, "reuss_lower_bound_on_youngs_modulus_gpa": 36.221, "neighbours": {"Bi": {"O": {"number": 5.78, "median_distance_angstrom": 2.349}}, "O": {"Bi": {"number": 2.04, "median_distance_angstrom": 2.349}, "Te": {"number": 0.877, "median_distance_angstrom": 1.914}}, "Te": {"O": {"number": 3.727, "median_distance_angstrom": 1.914}}}, "spectrum": {"note": "Near and below the gap it includes the defect states that so fast a quench leaves.", "photon_energy_ev": [2.4, 2.9, 3.4, 3.9, 4.4, 4.9, 5.4, 5.9, 6.4], "epsilon_2": [0.0, 0.0, 0.017, 0.763, 2.52, 4.05, 5.626, 6.45, 6.523]}, "notes_on_the_results": {"remarks": ["Cell 6 gave no elastic constants. They came out unstable, which this method's noise can cause.", "HSE06's highest filled and lowest empty levels at Γ, which may be a defect's, lie 3.44, 3.52, 3.47, 3.67 eV apart in the cells. It puts the six levels on each side of the gap 0.75 eV further apart, on average, than r²SCAN does.", "Tauc's line is fitted to the cells' mean r²SCAN spectrum of independent electrons, raised by that much, where α is 30,000 to 200,000 cm⁻¹. α first reaches 10,000 cm⁻¹ at 3.60 eV and 100,000 cm⁻¹ at 4.10 eV.", "The cells' own indices are 2.273, 2.386, 2.328, 2.271, and those cells' mean density is 7.386 g/cm³."]}, "run_times": ["r²SCAN response to a field in our DFT code, 8 runs (97 to 100 atoms): 34 to 45 s each on one H100.", "r²SCAN+rVV10 relaxation in our DFT code, 4 runs (97 to 100 atoms): 97 to 288 s each on 8 vCPUs (AMD EPYC, Intel Xeon).", "r²SCAN+rVV10 force constants in our DFT code, along moves proposed by the learned potential PET-MAD-S 1.6, 4 runs (97 to 100 atoms): 220 to 449 s each on 8 vCPUs (AMD EPYC, Intel Xeon)."]}